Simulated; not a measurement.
{"formula": "Li2Pr2Ge3", "space_group": "Cmcm", "property": "vacancy", "of": {"defect": "Ge vacancy", "site": ["Ge", "8f", 0, 0.061, 0.5693], "charge": 0}, "method": {"name": "r²SCAN supercell, relaxed in a fixed cell", "program": "our DFT code", "known_error": "In 25 pure metals the vacancy's energy was 0.3 eV from the measured one on average and up to 1.1 eV off; no alloy or metallic compound was checked, and of magnetic compounds only two oxides, whose O vacancies were 0.3 and 0.9 eV too high."}, "notes": ["It is in a supercell of 56 atoms that repeats every 11.3 Å.", "Its cell was run without spin, so no moment was looked for.", "The 4f electrons of Pr are held in the core, so their moments are left out, and their number can't change beside a vacancy.", "In the compound the chemical potential of Ge is at most its element's, and wherever it is lower, the vacancy costs less by as much.", "An element's sites are numbered in the order in which the structure lists them.", "The remaining notes are on the crystal's structure and ground state.", "Pr is calculated as trivalent, with its 4f electrons held in the core, so their moment and levels are left out. Its PAW file is pslibrary's, regenerated with an added f projector that was set by agreement with VASP."], "structure": {"cell": {"a": 4.476, "b": 18.832, "c": 6.97}, "sites": [["Li", "8f", 0, 0.1904, 0.0616], ["Pr", "4c", 0, 0.3415, 0.25], ["Pr", "4c", 0, 0.5526, 0.25], ["Ge", "4c", 0, 0.72, 0.25], ["Ge", "8f", 0, 0.061, 0.5693]], "relaxed_in": "r²SCAN", "starting_structure": "a measured one from the Crystallography Open Database"}, "values": {"formation_energy_with_its_atom_put_in_its_element_eV": 1.83, "the_same_with_no_atom_moved_eV": 2.1, "element_as": "Ge (space group Fd-3m)", "change_of_net_moment_without_4f_moments_muB": null}, "ground_state": {"method": "r²SCAN", "program": "our DFT code", "energy_above_hull_meV_per_atom": 0, "magnetic_order_without_4f_moments": "none"}, "notes_on_the_results": {"notes": ["Of the sites that DFT relaxed, the cheapest is Ge2.", "Relaxing moves the nearest atoms: 2 Ge by 0.11 to 0.28 Å inwards; 1 Li by 0.07 Å outwards.", "A learned potential (PET-OMat) gave DFT its first guesses, and found no other low minimum by pushing the atoms around this vacancy. From the undistorted crystal, DFT reached the same energy. Also relaxed: Ge1, 0.65 eV higher (its largest move is Pr's 0.16 Å). That comparison is only on the relaxation's coarser k-points."]}, "run_times": {"this_property": ["The learned potential PET-OMat, relaxations of a supercell with a vacancy (55 atoms, 2 defect positions): 30 s on 16 vCPUs (AMD EPYC).", "Our DFT code, r²SCAN relaxation in a fixed cell, 4 runs (16 k-points): from 44 s to 97 s (both of those: 55 atoms, 5 steps) on 16 vCPUs (Intel Xeon), summing to 4.5 min.", "Our DFT code, r²SCAN single point, 4 runs: from 39 s (55 atoms, 16 k-points) to 6.5 min (55 atoms, 5×5×5 k-mesh) on 16 vCPUs (Intel Xeon), summing to 9.2 min.", "Our DFT code, r²SCAN single point (14 atoms, 64 k-points): 18 s on 4 vCPUs (Intel Xeon).", "Together these used 3.8 vCPU-hours.", "Its runs, timed or not, include those on the perfect crystal, but not any shared ones behind its element's energy."]}}